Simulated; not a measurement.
{"formula": "Rh2CuSb", "space_group": "I4/mmm", "property": "electric field gradients and quadrupole couplings", "method": {"name": "r²SCAN", "program": "dft", "known_error": "In our tests on 74 crystals, 83 quadrupole couplings of various elements lay typically 10% from the measured ones, and within 25% four times in five, though small ones can be far off."}, "notes": ["The gradients are for atoms at rest. Vzz is the tensor's principal value of largest size. A coupling is the size of eQVzz/h, for the isotope's tabulated quadrupole moment Q (Stone, IAEA, INDC(NDS)-0833, 2021).", "Spin–orbit coupling is left out, which can move the gradients at and beside Sb. In our tests it moved some heavy elements' by next to nothing, and Bi's in Bi₂Se₃ by over half."], "caution": "Some of these results are doubtful; see the notes after them.", "values": {"sites": {"Rh": {"Vzz_1e21_V_per_m2": 3.2, "asymmetry": 0.0}, "Cu": {"Vzz_1e21_V_per_m2": -1.53, "asymmetry": 0.0, "Vzz_axis": "along c", "isotope": "63Cu", "quadrupole_coupling_size_MHz": 8.15, "highest_NQR_line_MHz": 4.08}, "Sb": {"Vzz_1e21_V_per_m2": -5.93, "asymmetry": 0.0, "isotope": "121Sb", "quadrupole_coupling_size_MHz": 77.9, "highest_NQR_line_MHz": 23.4}}}, "structure": {"cell": {"a": 4.155, "c": 6.77}, "sites": [["Rh", "4d", 0, 0.5, 0.25], ["Cu", "2a", 0, 0, 0], ["Sb", "2b", 0, 0, 0.5]], "relaxed_in": "r²SCAN", "starting_structure": "a calculated one from the Open Quantum Materials Database"}, "ground_state": {"method": "r²SCAN", "program": "dft", "energy_above_hull_meV_per_atom": 0, "magnetic_order": "none"}, "notes_on_the_results": {"notes": ["By Löwdin's projections, Cu's d orbitals hold 9.78 electrons, and dxy + dx²−y² − (dxz + dyz)/2 − dz² is 0.00, with z along the axis of Vzz. These counts move charge from anions to cations, so they compare only between sites with like neighbours, and to about 0.03 electron. A positive imbalance makes Vzz more positive, but uneven p orbitals, which aren't counted, often outweigh it.", "At Rh and Sb, a coarser mesh of k-points may change the gradient by up to a quarter, or by 0.04 × 10²¹ V/m² where it is small."]}, "run_times": {"this_property": ["r²SCAN single point with electric field gradients (4 atoms, 18,000 k-points): 20 s on 16 vCPUs (AMD EPYC).", "r²SCAN single point with electric field gradients (4 atoms, 6,912 k-points): 29 s on 4 vCPUs (AMD EPYC).", "r²SCAN single point (4 atoms, 3,888 k-points): 23 s on 4 vCPUs (AMD EPYC).", "Together these used 8.8 vCPU-minutes."]}}